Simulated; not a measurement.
{"formula": "NH4BeF3", "space_group": "P2_1/c", "property": "dielectric response", "method": {"name": "r²SCAN perturbation theory for the field, and r²SCAN+rVV10 finite displacements for the vibrations, at 0 K", "program": "dft"}, "notes": ["Harmonic stretches of bonds to H lie several per cent above the real ones.", "Any group that turns in the real crystal, and would add to the static permittivity, is held here in one orientation.", "The indices and the reflectance, at normal incidence, hold well below the gap and above the vibrations, and the polarisability is by Clausius and Mossotti's relation. A single permittivity is a mean over directions, and the single index and the reflectance follow from the mean electronic permittivity. The principal indices are listed lowest first, and the birefringence is their spread.", "Tensors have x along a and y in the plane of a and b, and a Born tensor is that of the atom at its site's listed position, with a row for each direction of the field. An element's sites are numbered in the structure's order.", "The listed frequencies are harmonic, at Γ and transverse, with each degenerate set given once, and a negative one is imaginary. Stability away from Γ wasn't calculated.", "The remaining notes are on the crystal's structure and ground state.", "The gap in r²SCAN+rVV10 is typically 20 to 30% too narrow, by our tests."], "caution": "Some of these results are doubtful; see the notes after them.", "values": {"static_permittivity": 5.15, "electronic_permittivity": 1.88, "ionic_permittivity": 3.28, "refractive_index": 1.37, "principal_refractive_indices": [1.362, 1.373, 1.374], "birefringence": 0.012, "reflectance_below_the_gap": 0.024, "electronic_polarisability_Å3_per_formula_unit": 4.27, "static_permittivity_tensor": [[4.38, 0, 0.6], [0, 4.47, 0], [0.6, 0, 6.62]], "electronic_permittivity_tensor": [[1.87, 0, 0.02], [0, 1.89, 0], [0.02, 0, 1.87]], "born_charges_e": [{"site": "N", "mean": -0.6, "tensor": [[-0.55, 0.01, -0.11], [-0.01, -0.63, -0.01], [-0.15, -0.01, -0.62]]}, {"site": "H1", "mean": 0.49, "tensor": [[0.49, 0.28, 0.07], [0.3, 0.72, 0.08], [0.07, 0.09, 0.26]]}, {"site": "H2", "mean": 0.5, "tensor": [[0.51, 0.31, 0.07], [0.31, 0.72, 0.08], [0.08, 0.09, 0.27]]}, {"site": "H3", "mean": 0.38, "tensor": [[0.48, 0.01, -0.11], [0.02, 0.33, -0.02], [-0.11, -0.01, 0.33]]}, {"site": "H4", "mean": 0.52, "tensor": [[0.34, 0.01, 0.21], [0.01, 0.25, 0.05], [0.26, 0.05, 0.97]]}, {"site": "Be", "mean": 1.78, "tensor": [[1.78, -0.07, 0.02], [0, 1.78, 0.03], [-0.09, -0.08, 1.8]]}, {"site": "F1", "mean": -1.07, "tensor": [[-1.27, 0.07, -0.19], [0.05, -1.14, 0.02], [-0.2, 0.04, -0.8]]}, {"site": "F2", "mean": -1.01, "tensor": [[-1.01, 0.06, 0.06], [0.07, -0.8, -0.07], [0.1, -0.11, -1.21]]}, {"site": "F3", "mean": -0.99, "tensor": [[-0.76, -0.09, -0.02], [-0.06, -1.21, -0.3], [0.04, -0.28, -1.0]]}], "infrared_active_frequencies_cm-1": [42, 43, 94, 124, 126, 177, 185, 192, 213, 238, 254, 272, 278, 287, 306, 328, 332, 344, 365, 383, 400, 429, 434, 457, 460, 474, 608, 646, 746, 800, 845, 926, 929, 1455, 1463, 1469, 1477, 1510, 1510, 1728, 1739, 1757, 1757, 3183, 3221, 3242, 3244, 3277, 3285, 3501, 3502], "permittivity_that_each_adds": [0.82, 0.0, 0.0, 0.02, 0.01, 0.05, 0.51, 0.11, 0.2, 0.48, 0.15, 0.01, 0.04, 0.13, 0.04, 0.04, 0.0, 0.01, 0.0, 0.01, 0.01, 0.01, 0.07, 0.0, 0.0, 0.01, 0.0, 0.18, 0.0, 0.15, 0.01, 0.0, 0.12, 0.01, 0.01, 0.0, 0.0, 0.01, 0.0, 0.0, 0.0, 0.0, 0.0, 0.02, 0.0, 0.0, 0.02, 0.01, 0.0, 0.01, 0.0], "other_optical_frequencies_cm-1": [-10, 40, 43, 55, 104, 115, 124, 139, 188, 190, 209, 212, 217, 236, 260, 273, 298, 300, 329, 334, 341, 373, 376, 402, 421, 438, 464, 467, 480, 609, 647, 745, 844, 873, 925, 950, 1469, 1469, 1480, 1481, 1522, 1525, 1736, 1740, 1752, 1758, 3156, 3156, 3241, 3241, 3271, 3274, 3501, 3504], "highest_polar_longitudinal_frequency_cm-1": 3519}, "measured": ["Measured on NH4BeF3 (phase not stated): refractive index 1.34 (at 589 nm)."], "structure": {"cell": {"a": 5.699, "b": 4.561, "c": 13.392, "beta": 114.58}, "sites": [["N", "4e", 0.1692, 0.2243, 0.3993], ["H", "4e", 0.0571, 0.0397, 0.3885], ["H", "4e", 0.0606, 0.0874, 0.8867], ["H", "4e", 0.2574, 0.2183, 0.347], ["H", "4e", 0.3141, 0.2279, 0.4782], ["Be", "4e", 0.4162, 0.1569, 0.1787], ["F", "4e", 0.1277, 0.2213, 0.1298], ["F", "4e", 0.4507, 0.738, 0.3934], ["F", "4e", 0.4539, 0.6848, 0.7056]], "relaxed_in": "r²SCAN+rVV10", "starting_structure": "a measured one from the Crystallography Open Database"}, "ground_state": {"method": "r²SCAN+rVV10", "program": "dft", "energy_above_hull_meV_per_atom": 0, "magnetic_order": "none"}, "notes_on_the_results": {"notes": ["Of the 3.28 that the ions add to the mean permittivity, 0.82 comes from the vibration at 42 cm⁻¹ (kinetic energy 88% F), 0.51 from that at 185 cm⁻¹ (49% N, 35% F and 15% H) and 0.48 from that at 238 cm⁻¹ (50% N, 34% F and 14% H).", "The lowest optical vibration's kinetic energy is 89% F, and the highest one's 93% H.", "The lowest frequency is too near zero to tell whether the crystal would distort, since for such a vibration a real one under 38 cm⁻¹ can't be told from an imaginary one.", "By site, the lowest vibration's kinetic energy is 64% F1, 15% F3 and 11% F2.", "The structure's symmetry forbids piezoelectricity.", "The remaining notes are on the crystal's structure and ground state.", "Its volume ends 7% smaller than in the measured structure from which it began. The calculation leaves out thermal and zero-point expansion.", "The crystal's relaxation began in space group Pc with 36 atoms in the primitive cell, and ended within 0.03 Å of the higher symmetry of space group P2_1/c."], "on_the_method": {"known_error": "In our tests against measurements, in r²SCAN, electronic permittivities of main-group and closed-shell compounds were typically 4% too high (65 crystals), and static ones under 20 were 4% off (85, mostly measured at room temperature), but no tested crystal was molecular or hydrogen-bonded."}}, "run_times": {"this_property": ["r²SCAN+rVV10 finite-difference Γ-point phonons with their ground state (36 atoms, 32 k-points): 3.8 min on 16 vCPUs (AMD EPYC).", "r²SCAN DFPT permittivity and Born charges with their ground state (36 atoms, 32 k-points, further k-points of its own for the field's response): 16 s on 16 vCPUs (AMD EPYC).", "Together these used 66 vCPU-minutes."]}}